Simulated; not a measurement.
{"formula": "BaCu4Zn9", "space_group": "I4/mcm", "property": "optical response and colour of a metal", "method": {"name": "r²SCAN", "program": "dft", "known_error": "In our tests on 21 metals, its reflectance near 633 nm missed the measured one by 4 percentage points in the median, but by 19 to 28 in copper, TiN and AuAl₂, and in an earlier test by 38 in VN."}, "notes": ["The spectrum is that of independent particles, without local fields or spin–orbit coupling. The free electrons' damping isn't calculated, but taken as 0.1 eV. The transitions between bands are smeared by 0.1 eV, and their lifetimes, which would smooth peaks and dips, are left out.", "A reflectance is a flat surface's at normal incidence, and the colour is that of its mirror reflection in daylight. They and ε are means over polarisations. The film is free-standing and has that mean ε, and the sunlight is AM1.5G. The sphere is far smaller than the wavelength, and a value for a range is a mean over photon energy. The dip is the lowest clear local minimum from 390 to 750 nm, and its place is only rough.", "r²SCAN puts the filled d bands of Cu too high, so any transitions from them begin too low, in a true metal by some tenths of an eV.", "The lowest plasmon is taken as the first energy at which ε₁ rises through zero with an ε₂ under 2, or under 5 if that zero is sharp. The strongest peak of energy loss can lie far higher. Over 8 eV ε₁ often grazes zero, so the plasmon can be many eV wide, and another zero could have counted. Its energy hasn't been tested against measurement."], "values": {"unscreened_plasma_energy_of_free_electrons_eV": 4.24, "least_unscreened_plasma_energy_over_polarisations_eV": 3.98, "polarisation_of_plasmon_and_onset": "none, as they are those of the mean ε", "lowest_plasmon_eV": 11.42, "interband_onset_eV": null, "reflectance_percent": {"450 nm": 60, "550 nm": 62, "633 nm": 61, "650 nm": 62}, "permittivity_at_633_nm": {"ε1": -6.9, "ε2": 21}, "dip_in_reflectance": {"wavelength_nm": 410, "reflectance_percent": 57}, "interband_ε2": {"0.5 eV": 117, "0.75 eV": 74, "1 eV": 41, "1.25 eV": 27, "1.5 eV": 23, "2 eV": 20, "3 eV": 13, "5 eV": 4.6}, "plasmonic_quality_−ε1/ε2_at_633_nm": 0.33, "colour_CIELAB": {"L*": 83, "a*": -2, "b*": 1, "C*": 2}, "sunlight_absorbed_by_an_opaque_piece_percent": 32, "daylight_through_a_10_nm_film_percent": 21, "width_of_hyperbolic_range_eV": 0.0, "absorption_of_a_small_sphere_in_water_um2_per_um3": {"400 to 700 nm": 15, "700 to 1350 nm": 4.4}, "mean_interband_ε2_from_800_to_2500_nm": 51}, "structure": {"cell": {"a": 8.524, "c": 11.912}, "sites": [["Ba", "4a", 0, 0, 0.25], ["Cu", "16l", 0.1761, 0.6761, 0.1105], ["Zn", "4d", 0, 0.5, 0], ["Zn", "16k", 0.0661, 0.2029, 0], ["Zn", "16l", 0.1231, 0.6231, 0.3156]], "relaxed_in": "r²SCAN", "starting_structure": "a calculated one from the Alexandria database"}, "ground_state": {"method": "r²SCAN", "program": "dft", "energy_above_hull_meV_per_atom": 0, "magnetic_order": "none"}, "notes_on_the_results": {"notes": ["The free electrons' plasma energy is 4.24 eV (4.4 across c and 4.0 along c). With the transitions between bands, the lowest plasmon lies at 11.42 eV, where the mean ε₁ rises through zero and ε₂, with the free electrons' part, is 1.0.", "The mean ε₂ of the transitions between bands is already over 1 at 0.3 eV, the lowest energy that is looked at, so no onset is given. A clear window, in which it stays under 1 just above the plasmon, is looked for only where the plasmon lies under 5 eV.", "The absorption of a small sphere of it in water has no strong, clear peak between 0.5 and 5 eV, but rises to 116 μm² per μm³ by 5 eV. The sphere's plasmon needs ε₁ near −3.5 and a small ε₂."]}, "run_times": {"this_property": ["r²SCAN single point with independent-particle optics (28 atoms, 5×5×5 k-mesh, 335 bands, k·p interpolation between the k-points): 59 s on 16 vCPUs (Intel Xeon)."]}}